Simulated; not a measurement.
{"formula": "C30H32N2", "space_group": "P-1", "property": "Bader charges", "method": {"name": "r²SCAN+rVV10, with Bader's analysis of the density", "program": "our DFT code", "known_error": "In our tests on over 100 crystals, our DFT code's and VASP's mean charges of an element differed by 0.01 e in the median, and by about 0.3 e at most, in perchlorates, where our DFT code's match a calculation with all the electrons."}, "notes": ["Sites are numbered by element in the order of the structure's list, and are given only where an element's atoms differ by 0.05 e or more.", "A Bader charge is not an oxidation state: in a salt it's usually smaller, and in an alloy it also counts how the atoms share the space.", "Our own script averages the atoms' charges, and gives any maximum of the density on a bond between two like atoms of a non-metal or metalloid to those atoms.", "The remaining notes are on the crystal's structure and ground state.", "In a crystal of molecules, the gap in r²SCAN+rVV10 was typically 35 to 45% narrower than by G₀W₀ in our tests."], "structure": {"cell": {"a": 6.076, "b": 9.011, "c": 10.992, "alpha": 75.81, "beta": 83.87, "gamma": 76.91}, "sites": [["C", "2i", -0.0163, 0.3981, 0.2652], ["C", "2i", 0.1119, 0.6132, 0.309], ["C", "2i", 0.0969, 0.3387, 0.6314], ["C", "2i", 0.1521, 0.4824, 0.2573], ["C", "2i", 0.1449, 0.1988, 0.5737], ["C", "2i", 0.2254, 0.555, 0.6749], ["C", "2i", 0.2224, 0.113, 0.0605], ["C", "2i", 0.2479, 0.2538, 0.9793], ["C", "2i", 0.2651, 0.4239, 0.6241], ["C", "2i", 0.248, 0.9966, 0.7557], ["C", "2i", 0.3804, 0.0347, 0.1492], ["C", "2i", 0.4338, 0.3157, -0.0125], ["C", "2i", 0.4257, 0.9658, 0.5551], ["C", "2i", 0.4068, 0.7629, 0.924], ["C", "2i", 0.4313, 0.9045, 0.8427], ["H", "2i", -0.0109, 0.1533, 0.5782], ["H", "2i", 0.0173, 0.2963, 0.2249], ["H", "2i", 0.0785, 0.0635, 0.0538], ["H", "2i", 0.1242, 0.3151, 0.9101], ["H", "2i", 0.1434, 0.0871, 0.8004], ["H", "2i", 0.1352, 0.9205, 0.7455], ["H", "2i", 0.1931, 0.2364, 0.4744], ["H", "2i", 0.2439, 0.6788, 0.3024], ["H", "2i", 0.3137, 0.446, 0.2098], ["H", "2i", 0.357, 0.621, 0.6674], ["H", "2i", 0.261, 0.7141, 0.9186], ["H", "2i", 0.2928, 0.9241, 0.5195], ["H", "2i", 0.3621, 0.9243, 0.2121], ["H", "2i", 0.4277, 0.3864, 0.5775], ["H", "2i", 0.454, 0.4258, 0.925], ["H", "2i", 0.4729, 0.1362, 0.3845], ["N", "2i", 0.3295, 0.0767, 0.6332]], "relaxed_in": "r²SCAN+rVV10", "starting_structure": "a measured one from the Crystallography Open Database"}, "values": {"mean_charges_e": {"C": 0.04, "H": 0.03, "N": -1.07}, "charges_of_unlike_sites_e": {"C1": -0.05, "C2": -0.05, "C3": -0.01, "C4": -0.05, "C5": 0.35, "C6": -0.05, "C7": -0.05, "C8": -0.04, "C9": -0.04, "C10": 0.36, "C11": -0.04, "C12": -0.04, "C13": 0.36, "C14": -0.06, "C15": -0.03, "H1": -0.01, "H2": 0.05, "H3": 0.03, "H4": 0.06, "H5": 0.03, "H6": -0.01, "H7": 0.04, "H8": 0.04, "H9": 0.05, "H10": 0.04, "H11": 0.04, "H12": -0.01, "H13": 0.05, "H14": 0.05, "H15": 0.04, "H16": 0.01}, "mean_basin_volumes_Å3": {"C": 10.5, "H": 6.9, "N": 11.3}}, "ground_state": {"method": "r²SCAN+rVV10", "program": "our DFT code", "energy_above_hull_meV_per_atom": 151, "magnetic_order": "none"}, "notes_on_the_results": {"notes": ["The remaining notes are on the crystal's structure and ground state.", "Its volume ends 7% smaller than in the measured structure from which it began. The calculation leaves out thermal and zero-point expansion."]}, "run_times": {"this_property": ["Our DFT code, r²SCAN+rVV10 single point with Bader charges (64 atoms, 72 k-points): 31 s on 16 vCPUs (AMD EPYC)."]}}